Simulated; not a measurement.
{"material": "amorphous Hf₀.₆Ti₀.₄O₂ on Si", "family": "amorphous insulators on silicon, germanium and other cubic channels", "design": {"channel": "Si", "host": "Hf", "guest": "Ti", "share": 0.4, "nitrogen": 0}, "what": "one periodic stack of amorphous Hf₀.₆Ti₀.₄O₂ and Si(001), with two interfaces", "formula": "Hf22Ti15O90Si88", "method": "A stack is periodic, with two abrupt interfaces on Si(001), and has no native oxide, interlayer, hydrogen or fixed charge. The insulator has just enough extra anions to take the electrons of the faces' cut bonds. The insulator was melted and quenched between the faces by the learned potential PET-MAD, with every mass set to 25 u, under restraints that keep the channel whole, its back bonds free of anions, the anions apart and the film unpolarised. Then r²SCAN relaxed it for up to about eight steps at one k-point, with the channel's inner planes held, and lined up the two sides by the potentials at their atoms. The insulator's edges are medians over 6 cells of the glass alone, which PET-MAD quenched and r²SCAN relaxed. They are from PBE0 with 1/ε∞ of exact exchange, in one snapshot of PET-MAD's zero-point and 300 K vibrations. The channel's edges are HSE06's at r²SCAN's lattice, with the valence edge raised as spin–orbit coupling raises r²SCAN's. The code is our DFT code, but for the channel's lattice and spin–orbit shift and the glass's ε∞, which are VASP's.", "check_against_measurements": {"summary": "This method failed its check, against internal photoemission from one group on 12 channels and photoemission from seven groups on silicon. Between channels, a change in the insulator's conduction edge over the channel's valence edge was 0.68 eV off (root mean square), where 0.5 was allowed and predicting no change gives 0.70. A change of insulator was 0.69 eV off for electrons, against 0.64, and 0.87 for holes, against 0.92. Without silica, both were about twice as far off as predicting no change. Against internal photoemission, the conduction edges of insulators other than silica lay 0.5 eV too low on silicon, on average, and 0.5 eV too high on germanium. Barriers for holes were 0.7 eV too high on average, and Al₂O₃'s and HfO₂'s on silicon 0.9 to 2.3 eV too high. Nine of the alloy channels weren't compared, SiGe among them. The channel's gap, which the barrier for electrons subtracts, is unchecked, as are the density, the permittivity and the bonds.", "properties": {}}, "caveats": ["The potential feels no long-range field, and it sets where the ions near the interface end up, and so the interface's dipole. Melting eight pairs again in r²SCAN moved their mean barriers by up to 0.7 eV, and the standard errors leave that out.", "A stack has a gap if r²SCAN gives it over 0.3 eV at its one k-point. The others are averaged in, and the mean is unsound if they are the majority.", "By our own rule, a cell is partly crystallised if its cations' strongest Bragg peak is over half a perfect crystal's. Glassy ones have 0.15 to 0.4 of it, and some lie between.", "The hybrid's gaps of these glasses can miss those of real films by about 2 eV either way. Silica's is 9.9 eV against a measured 8.9 (Afanas'ev and Stesmans, 2000)."], "against_photoemission": "This very pair wasn't compared. In the check's HfO₂ on Si, the insulator's conduction edge over the channel's valence edge is 0.65 eV below the median of 3 series of measurements (whose values span 0.1 eV), and the barrier for holes is 1.12 eV above the median of 6 series of measurements (whose values span 0.6 eV). In the check's Hf₀.₇Si₀.₃O₂ on Si, the insulator's conduction edge over the channel's valence edge is 0.37 eV below the median of 2 series of measurements (whose values span 0.5 eV), and the barrier for holes is 1.20 eV above the median of 2 series of measurements (whose values span 0.6 eV). In the check's Hf₀.₉Si₀.₁O₂ on Si, the insulator's conduction edge over the channel's valence edge is 0.25 eV below one group's measured value, and the barrier for holes is 0.63 eV above one group's measured value. This design may miss by another amount.", "this_stack": {"electron_barrier_ev": 0.572, "hole_barrier_ev": 3.643, "r2scan_gap_at_one_k_point_ev": 0.463}, "mean_of_all_stacks": {"electron_barrier_ev": 0.725, "hole_barrier_ev": 3.49, "percent_with_a_gap": 60.0}, "partly_crystallised": false, "strongest_bragg_peak_of_the_cations": 0.365, "mean_atom_of_the_channel_faces": {"bonds_to_insulator_anions": 2.0, "bonds_to_insulator_cations": 0.0, "bonds_along_the_face": 0.0, "share_with_under_four_bonds": 0.0}, "largest_force_left_ev_angstrom": 0.178, "quench_ps": 13.8, "structure_from_learned_potential": {"lattice_angstrom": [[10.88, 0.0, 0.0], [0.0, 10.88, 0.0], [0.0, 0.0, 29.645]], "sites_fractional": [["Si", 0.0155, 0.0194, 0.4624], ["Si", 0.2216, 0.2261, 0.4583], ["Si", 0.0007, 0.472, 0.4591], ["Si", 0.2871, 0.7641, 0.4699], ["Si", 0.4822, 0.982, 0.4596], ["Si", 0.7829, 0.2734, 0.4633], ["Si", 0.5174, 0.5252, 0.4557], ["Si", 0.7174, 0.7321, 0.4568], ["Si", 0.1266, 0.3674, 0.409], ["Si", 0.3716, 0.1222, 0.4146], ["Si", 0.1297, 0.8687, 0.4215], ["Si", 0.3757, 0.6326, 0.4123], ["Si", 0.6303, 0.3737, 0.4166], ["Si", 0.8751, 0.1239, 0.4149], ["Si", 0.6177, 0.8744, 0.4105], ["Si", 0.8798, 0.6244, 0.4184], ["Si", 0.9958, 0.2463, 0.3658], ["Si", 0.2469, 0.9952, 0.3694], ["Si", 0.0029, 0.7505, 0.3711], ["Si", 0.2514, 0.5017, 0.3675], ["Si", 0.5009, 0.2499, 0.3698], ["Si", 0.7494, 0.0006, 0.3681], ["Si", 0.4971, 0.7511, 0.3647], ["Si", 0.7537, 0.5008, 0.3692], ["Si", 0.125, 0.125, 0.3211], ["Si", 0.375, 0.375, 0.3211], ["Si", 0.125, 0.625, 0.3211], ["Si", 0.375, 0.875, 0.3211], ["Si", 0.625, 0.125, 0.3211], ["Si", 0.875, 0.375, 0.3211], ["Si", 0.625, 0.625, 0.3211], ["Si", 0.875, 0.875, 0.3211], ["Si", 0.0, 0.0, 0.2752], ["Si", 0.25, 0.25, 0.2752], ["Si", 0.0, 0.5, 0.2752], ["Si", 0.25, 0.75, 0.2752], ["Si", 0.5, 0.0, 0.2752], ["Si", 0.75, 0.25, 0.2752], ["Si", 0.5, 0.5, 0.2752], ["Si", 0.75, 0.75, 0.2752], ["Si", 0.125, 0.375, 0.2294], ["Si", 0.375, 0.125, 0.2294], ["Si", 0.125, 0.875, 0.2294], ["Si", 0.375, 0.625, 0.2294], ["Si", 0.625, 0.375, 0.2294], ["Si", 0.875, 0.125, 0.2294], ["Si", 0.625, 0.875, 0.2294], ["Si", 0.875, 0.625, 0.2294], ["Si", 0.0, 0.25, 0.1835], ["Si", 0.25, 0.0, 0.1835], ["Si", 0.0, 0.75, 0.1835], ["Si", 0.25, 0.5, 0.1835], ["Si", 0.5, 0.25, 0.1835], ["Si", 0.75, 0.0, 0.1835], ["Si", 0.5, 0.75, 0.1835], ["Si", 0.75, 0.5, 0.1835], ["Si", 0.125, 0.125, 0.1376], ["Si", 0.375, 0.375, 0.1376], ["Si", 0.125, 0.625, 0.1376], ["Si", 0.375, 0.875, 0.1376], ["Si", 0.625, 0.125, 0.1376], ["Si", 0.875, 0.375, 0.1376], ["Si", 0.625, 0.625, 0.1376], ["Si", 0.875, 0.875, 0.1376], ["Si", 0.001, 0.9998, 0.091], ["Si", 0.2459, 0.2521, 0.0909], ["Si", 0.0016, 0.5004, 0.0895], ["Si", 0.2478, 0.7468, 0.0918], ["Si", 0.4969, 0.0075, 0.0917], ["Si", 0.7478, 0.2479, 0.0899], ["Si", 0.5007, 0.5004, 0.0904], ["Si", 0.7497, 0.7463, 0.0921], ["Si", 0.1271, 0.3751, 0.0415], ["Si", 0.3653, 0.127, 0.0442], ["Si", 0.1226, 0.8688, 0.0456], ["Si", 0.3705, 0.6226, 0.0449], ["Si", 0.62, 0.3725, 0.0429], ["Si", 0.8744, 0.1207, 0.044], ["Si", 0.6244, 0.8772, 0.05], ["Si", 0.8688, 0.6202, 0.0436], ["Si", 0.9804, 0.2638, 0.9981], ["Si", 0.2629, 0.9749, 0.9994], ["Si", 0.9782, 0.7629, 0.9996], ["Si", 0.2727, 0.4821, 0.9937], ["Si", 0.4706, 0.2697, 0.9981], ["Si", 0.7695, 0.9676, 0.001], ["Si", 0.4766, 0.7772, 0.0064], ["Si", 0.7682, 0.4707, 0.9964], ["O", 0.5859, 0.3264, 0.5603], ["O", 0.9077, 0.9489, 0.6029], ["O", 0.497, 0.0711, 0.7592], ["O", 0.0843, 0.216, 0.8497], ["O", 0.7469, 0.8204, 0.4992], ["O", 0.1126, 0.1596, 0.7378], ["Ti", 0.3913, 0.6962, 0.7044], ["Hf", 0.5411, 0.9384, 0.8111], ["O", 0.6992, 0.1105, 0.5915], ["O", 0.7474, 0.2288, 0.5145], ["O", 0.3676, 0.115, 0.6848], ["O", 0.2932, 0.1617, 0.7911], ["Hf", 0.1235, 0.0879, 0.8014], ["Ti", 0.5585, 0.4348, 0.605], ["O", 0.3988, 0.4549, 0.8168], ["O", 0.8917, 0.3748, 0.4733], ["O", 0.7986, 0.8208, 0.6735], ["Hf", 0.3172, 0.192, 0.6219], ["O", 0.6664, 0.5776, 0.7631], ["O", 0.9467, 0.9764, 0.5086], ["O", 0.9957, 0.21, 0.6638], ["O", 0.2344, 0.53, 0.9429], ["O", 0.3911, 0.3323, 0.746], ["O", 0.3756, 0.8787, 0.9882], ["O", 0.5985, 0.87, 0.7463], ["O", 0.952, 0.991, 0.8823], ["O", 0.0121, 0.7414, 0.847], ["O", 0.7032, 0.0027, 0.9545], ["O", 0.0812, 0.8974, 0.7901], ["O", 0.5343, 0.9256, 0.8875], ["Ti", 0.8154, 0.5154, 0.6411], ["Hf", 0.9265, 0.1088, 0.717], ["Ti", 0.7906, 0.5471, 0.8893], ["Hf", 0.5432, 0.5836, 0.813], ["O", 0.138, 0.8031, 0.6079], ["Hf", 0.0029, 0.58, 0.5642], ["O", 0.4429, 0.1276, 0.582], ["O", 0.8774, 0.8693, 0.9874], ["Hf", 0.9863, 0.8066, 0.6527], ["O", 0.3637, 0.8762, 0.8097], ["O", 0.1411, 0.3996, 0.7674], ["Ti", 0.8042, 0.2904, 0.574], ["O", 0.7913, 0.5545, 0.6982], ["Hf", 0.9019, 0.8992, 0.8273], ["O", 0.1791, 0.5626, 0.5877], ["O", 0.0258, 0.2129, 0.9499], ["Ti", 0.8575, 0.8646, 0.5421], ["O", 0.6446, 0.2982, 0.7877], ["Hf", 0.6033, 0.0929, 0.9105], ["O", 0.1829, 0.4784, 0.8611], ["O", 0.577, 0.755, 0.8283], ["Ti", 0.2805, 0.5126, 0.7683], ["Hf", 0.5709, 0.7596, 0.6159], ["O", 0.8802, 0.4458, 0.5703], ["Ti", 0.0164, 0.088, 0.6195], ["O", 0.1973, 0.0191, 0.9535], ["Hf", 0.0373, 0.3955, 0.8275], ["O", 0.5504, 0.0566, 0.5], ["O", 0.6214, 0.6243, 0.4739], ["Ti", 0.2879, 0.2159, 0.7271], ["O", 0.2177, 0.3147, 0.6779], ["O", 0.4291, 0.4805, 0.4957], ["O", 0.5471, 0.7213, 0.9636], ["O", 0.2618, 0.6941, 0.5188], ["Hf", 0.7147, 0.7339, 0.7249], ["O", 0.9949, 0.4564, 0.6622], ["O", 0.385, 0.8773, 0.4786], ["Ti", 0.2735, 0.7304, 0.5868], ["Hf", 0.2937, 0.4759, 0.6402], ["O", 0.3329, 0.6664, 0.6443], ["Hf", 0.0987, 0.6351, 0.897], ["O", 0.9414, 0.5283, 0.7851], ["O", 0.7075, 0.8481, 0.5865], ["O", 0.2779, 0.5416, 0.7074], ["O", 0.8921, 0.3052, 0.731], ["O", 0.2572, 0.3441, 0.5897], ["Hf", 0.7519, 0.169, 0.8233], ["O", 0.4856, 0.5868, 0.8835], ["O", 0.4493, 0.3683, 0.646], ["Ti", 0.5798, 0.153, 0.5501], ["O", 0.3795, 0.3801, 0.9757], ["Hf", 0.5792, 0.7509, 0.8995], ["O", 0.1195, 0.1239, 0.4745], ["O", 0.8697, 0.3186, 0.8189], ["O", 0.5568, 0.1205, 0.8393], ["O", 0.4242, 0.6313, 0.7617], ["O", 0.744, 0.1883, 0.8873], ["Ti", 0.486, 0.9742, 0.709], ["Hf", 0.7837, 0.4294, 0.7698], ["O", 0.7315, 0.9731, 0.8257], ["O", 0.7031, 0.4967, 0.8409], ["O", 0.4148, 0.5224, 0.5834], ["O", 0.0436, 0.7212, 0.7068], ["O", 0.2641, 0.2999, 0.5023], ["Hf", 0.0207, 0.6947, 0.771], ["O", 0.404, 0.2898, 0.8738], ["Hf", 0.0873, 0.0881, 0.9062], ["O", 0.0843, 0.5016, 0.5054], ["O", 0.8497, 0.7815, 0.7727], ["O", 0.2451, 0.7361, 0.8809], ["O", 0.7313, 0.3642, 0.6284], ["O", 0.8766, 0.369, 0.9898], ["Ti", 0.2213, 0.8346, 0.8325], ["O", 0.5739, 0.9338, 0.6532], ["O", 0.7569, 0.7104, 0.8923], ["O", 0.7291, 0.5031, 0.9447], ["Ti", 0.7343, 0.981, 0.6337], ["O", 0.5221, 0.1961, 0.9551], ["O", 0.9154, 0.6507, 0.6197], ["Ti", 0.0433, 0.3471, 0.6994], ["O", 0.4222, 0.8077, 0.5828], ["O", 0.9174, 0.0749, 0.7883], ["Hf", 0.352, 0.4553, 0.8885], ["O", 0.1748, 0.0884, 0.6068], ["O", 0.6547, 0.5839, 0.6128], ["Hf", 0.4531, 0.2555, 0.8079], ["O", 0.9555, 0.5058, 0.8811], ["O", 0.7727, 0.0719, 0.6835], ["O", 0.1943, 0.9953, 0.8575], ["O", 0.0315, 0.7031, 0.9534], ["O", 0.0126, 0.9825, 0.6776], ["O", 0.9344, 0.1972, 0.5808], ["O", 0.552, 0.6989, 0.6838], ["Hf", 0.2814, 0.4606, 0.5334], ["O", 0.3637, 0.8609, 0.7103], ["O", 0.1958, 0.6522, 0.7894], ["O", 0.9512, 0.7321, 0.535]]}, "structure_after_r2scan": {"lattice_angstrom": [[10.88, 0.0, 0.0], [0.0, 10.88, 0.0], [0.0, 0.0, 29.645]], "sites_fractional": [["Si", 0.0171, 0.0207, 0.461], ["Si", 0.2227, 0.2251, 0.4575], ["Si", 0.0019, 0.4702, 0.4584], ["Si", 0.2893, 0.7661, 0.4678], ["Si", 0.4859, 0.9804, 0.4585], ["Si", 0.786, 0.2728, 0.4613], ["Si", 0.5208, 0.5238, 0.4542], ["Si", 0.7208, 0.7279, 0.4562], ["Si", 0.1286, 0.3669, 0.4088], ["Si", 0.3743, 0.122, 0.415], ["Si", 0.1305, 0.8682, 0.4215], ["Si", 0.3778, 0.6318, 0.4121], ["Si", 0.6324, 0.3724, 0.4159], ["Si", 0.8771, 0.1237, 0.4139], ["Si", 0.6222, 0.8728, 0.4108], ["Si", 0.8828, 0.6227, 0.4184], ["Si", 0.9969, 0.2473, 0.3653], ["Si", 0.2478, 0.9957, 0.3693], ["Si", 0.0034, 0.7505, 0.3707], ["Si", 0.2523, 0.5022, 0.3671], ["Si", 0.5014, 0.2496, 0.3692], ["Si", 0.7502, 0.0006, 0.3675], ["Si", 0.4986, 0.7521, 0.3646], ["Si", 0.7545, 0.5008, 0.3689], ["Si", 0.125, 0.125, 0.3211], ["Si", 0.375, 0.375, 0.3211], ["Si", 0.125, 0.625, 0.3211], ["Si", 0.375, 0.875, 0.3211], ["Si", 0.625, 0.125, 0.3211], ["Si", 0.875, 0.375, 0.3211], ["Si", 0.625, 0.625, 0.3211], ["Si", 0.875, 0.875, 0.3211], ["Si", 0.0, 0.0, 0.2752], ["Si", 0.25, 0.25, 0.2752], ["Si", 0.0, 0.5, 0.2752], ["Si", 0.25, 0.75, 0.2752], ["Si", 0.5, 0.0, 0.2752], ["Si", 0.75, 0.25, 0.2752], ["Si", 0.5, 0.5, 0.2752], ["Si", 0.75, 0.75, 0.2752], ["Si", 0.125, 0.375, 0.2294], ["Si", 0.375, 0.125, 0.2294], ["Si", 0.125, 0.875, 0.2294], ["Si", 0.375, 0.625, 0.2294], ["Si", 0.625, 0.375, 0.2294], ["Si", 0.875, 0.125, 0.2294], ["Si", 0.625, 0.875, 0.2294], ["Si", 0.875, 0.625, 0.2294], ["Si", 0.0, 0.25, 0.1835], ["Si", 0.25, 0.0, 0.1835], ["Si", 0.0, 0.75, 0.1835], ["Si", 0.25, 0.5, 0.1835], ["Si", 0.5, 0.25, 0.1835], ["Si", 0.75, 0.0, 0.1835], ["Si", 0.5, 0.75, 0.1835], ["Si", 0.75, 0.5, 0.1835], ["Si", 0.125, 0.125, 0.1376], ["Si", 0.375, 0.375, 0.1376], ["Si", 0.125, 0.625, 0.1376], ["Si", 0.375, 0.875, 0.1376], ["Si", 0.625, 0.125, 0.1376], ["Si", 0.875, 0.375, 0.1376], ["Si", 0.625, 0.625, 0.1376], ["Si", 0.875, 0.875, 0.1376], ["Si", 0.0009, 0.0005, 0.091], ["Si", 0.2465, 0.2526, 0.0909], ["Si", 0.0017, 0.5009, 0.0897], ["Si", 0.2482, 0.7471, 0.0917], ["Si", 0.4976, 0.0073, 0.0917], ["Si", 0.7484, 0.2483, 0.0899], ["Si", 0.501, 0.5006, 0.0906], ["Si", 0.7495, 0.7471, 0.0921], ["Si", 0.1287, 0.3781, 0.0415], ["Si", 0.3669, 0.128, 0.044], ["Si", 0.1236, 0.8705, 0.0456], ["Si", 0.3732, 0.6244, 0.0447], ["Si", 0.6218, 0.374, 0.0427], ["Si", 0.876, 0.1229, 0.0436], ["Si", 0.6261, 0.8792, 0.0495], ["Si", 0.8701, 0.6216, 0.0437], ["Si", 0.9825, 0.2679, 0.9986], ["Si", 0.2649, 0.976, 0.9999], ["Si", 0.9793, 0.7649, 0.0003], ["Si", 0.2757, 0.4845, 0.9943], ["Si", 0.4726, 0.2715, 0.9983], ["Si", 0.7721, 0.9697, 0.0011], ["Si", 0.4787, 0.7795, 0.0063], ["Si", 0.7712, 0.4725, 0.997], ["O", 0.6143, 0.3335, 0.5616], ["O", 0.9131, 0.954, 0.6024], ["O", 0.504, 0.0763, 0.7581], ["O", 0.0938, 0.2261, 0.8492], ["O", 0.7516, 0.8138, 0.4996], ["O", 0.1216, 0.1661, 0.7369], ["Ti", 0.4029, 0.6988, 0.7038], ["Hf", 0.5495, 0.9443, 0.8107], ["O", 0.6988, 0.0994, 0.5894], ["O", 0.748, 0.2259, 0.5124], ["O", 0.3735, 0.1188, 0.6825], ["O", 0.302, 0.166, 0.7897], ["Hf", 0.1314, 0.0975, 0.8011], ["Ti", 0.5672, 0.4428, 0.6046], ["O", 0.4064, 0.4607, 0.8162], ["O", 0.894, 0.3733, 0.4748], ["O", 0.811, 0.8257, 0.6745], ["Hf", 0.3195, 0.1932, 0.6196], ["O", 0.6785, 0.5834, 0.7636], ["O", 0.9441, 0.9816, 0.5073], ["O", 0.0051, 0.2172, 0.6622], ["O", 0.2394, 0.5351, 0.943], ["O", 0.3978, 0.3374, 0.7448], ["O", 0.3766, 0.8793, 0.9875], ["O", 0.6078, 0.8772, 0.7459], ["O", 0.9637, 0.0012, 0.8804], ["O", 0.0222, 0.7479, 0.8462], ["O", 0.7065, 0.0067, 0.9541], ["O", 0.092, 0.9064, 0.791], ["O", 0.5418, 0.9318, 0.8861], ["Ti", 0.8252, 0.5265, 0.6401], ["Hf", 0.934, 0.1162, 0.7155], ["Ti", 0.7965, 0.5534, 0.8905], ["Hf", 0.5525, 0.588, 0.8131], ["O", 0.1493, 0.806, 0.6083], ["Hf", 0.0164, 0.5935, 0.5629], ["O", 0.4497, 0.1485, 0.5786], ["O", 0.8785, 0.8704, 0.9865], ["Hf", 0.9966, 0.815, 0.6534], ["O", 0.3713, 0.8821, 0.8093], ["O", 0.151, 0.4067, 0.7679], ["Ti", 0.8084, 0.3136, 0.5704], ["O", 0.8022, 0.5613, 0.6977], ["Hf", 0.9101, 0.9062, 0.8269], ["O", 0.1921, 0.5685, 0.5869], ["O", 0.0319, 0.2185, 0.9502], ["Ti", 0.8599, 0.8686, 0.5409], ["O", 0.6531, 0.3052, 0.7869], ["Hf", 0.6085, 0.0987, 0.9105], ["O", 0.1908, 0.4873, 0.8612], ["O", 0.5845, 0.7603, 0.8274], ["Ti", 0.2896, 0.5164, 0.7672], ["Hf", 0.5709, 0.7633, 0.6164], ["O", 0.8871, 0.4632, 0.567], ["Ti", 0.0161, 0.0983, 0.6162], ["O", 0.2004, 0.0208, 0.9533], ["Hf", 0.0454, 0.4045, 0.828], ["O", 0.5556, 0.0524, 0.4999], ["O", 0.6237, 0.622, 0.4738], ["Ti", 0.2966, 0.2191, 0.7255], ["O", 0.2279, 0.3203, 0.6767], ["O", 0.4329, 0.4767, 0.4944], ["O", 0.5505, 0.728, 0.9626], ["O", 0.2642, 0.6982, 0.5179], ["Hf", 0.7258, 0.7399, 0.7255], ["O", 0.0054, 0.4636, 0.6601], ["O", 0.3881, 0.8775, 0.4781], ["Ti", 0.2831, 0.7372, 0.5841], ["Hf", 0.3074, 0.481, 0.639], ["O", 0.36, 0.6693, 0.6408], ["Hf", 0.1066, 0.6419, 0.8981], ["O", 0.9506, 0.5349, 0.7843], ["O", 0.7139, 0.8437, 0.5878], ["O", 0.2874, 0.5501, 0.7054], ["O", 0.902, 0.3125, 0.7292], ["O", 0.2665, 0.3494, 0.5898], ["Hf", 0.7593, 0.1772, 0.8236], ["O", 0.4907, 0.593, 0.8827], ["O", 0.4638, 0.3796, 0.6473], ["Ti", 0.5926, 0.155, 0.5468], ["O", 0.3817, 0.3821, 0.9754], ["Hf", 0.5843, 0.7568, 0.8993], ["O", 0.1208, 0.1238, 0.4745], ["O", 0.8786, 0.3246, 0.8178], ["O", 0.5634, 0.1275, 0.8387], ["O", 0.4362, 0.6339, 0.7604], ["O", 0.7497, 0.1951, 0.8873], ["Ti", 0.4943, 0.9776, 0.7086], ["Hf", 0.7942, 0.4348, 0.7687], ["O", 0.7397, 0.9812, 0.8246], ["O", 0.7088, 0.502, 0.8422], ["O", 0.4287, 0.5198, 0.5806], ["O", 0.0533, 0.7306, 0.7077], ["O", 0.2632, 0.3003, 0.502], ["Hf", 0.0315, 0.701, 0.772], ["O", 0.4074, 0.2955, 0.8726], ["Hf", 0.0964, 0.0979, 0.9066], ["O", 0.0873, 0.5049, 0.5045], ["O", 0.8599, 0.7875, 0.7732], ["O", 0.2517, 0.7455, 0.8817], ["O", 0.7531, 0.3717, 0.6281], ["O", 0.8788, 0.3715, 0.9872], ["Ti", 0.2293, 0.8478, 0.8344], ["O", 0.5798, 0.935, 0.6529], ["O", 0.7623, 0.7166, 0.8918], ["O", 0.7315, 0.5103, 0.9452], ["Ti", 0.7414, 0.9821, 0.6323], ["O", 0.5244, 0.2006, 0.9543], ["O", 0.9277, 0.66, 0.6189], ["Ti", 0.0524, 0.3536, 0.697], ["O", 0.4291, 0.8173, 0.5799], ["O", 0.9261, 0.0805, 0.7866], ["Hf", 0.3587, 0.4612, 0.889], ["O", 0.1752, 0.0958, 0.6028], ["O", 0.6632, 0.5899, 0.6137], ["Hf", 0.4602, 0.262, 0.807], ["O", 0.9624, 0.5147, 0.8804], ["O", 0.7824, 0.0776, 0.6812], ["O", 0.2067, 0.008, 0.8573], ["O", 0.0339, 0.7072, 0.9534], ["O", 0.0213, 0.9913, 0.6762], ["O", 0.9311, 0.2067, 0.5798], ["O", 0.5649, 0.7033, 0.6847], ["Hf", 0.2852, 0.4599, 0.5314], ["O", 0.3726, 0.8631, 0.7092], ["O", 0.2057, 0.6535, 0.7883], ["O", 0.9645, 0.7432, 0.5336]]}, "definitions": "The barrier for holes is the channel's valence edge less the insulator's, and that for electrons is the insulator's conduction edge less the channel's. By our own rule, the glass's valence edge passes over one filled level for every 20 anions, which in oxides usually puts it 0.2 to 0.7 eV under the highest, and with nitrogen can put it further. Its conduction edge passes over up to as many empty levels that are spread over fewer than ten atoms.", "run_times": ["r²SCAN and HSE06 on the channel's crystal in our DFT code (8 atoms): 26 s on 16 vCPUs (Intel Xeon).", "melt, quench and vibrations of the glass with PET-MAD, 6 runs (105 atoms): 1,919 to 3,175 s each on 4 vCPUs (AMD EPYC).", "r²SCAN relaxation of the glass in our DFT code, 6 runs (105 atoms): 136 to 359 s each on 16 vCPUs (AMD EPYC).", "levels of the glass in our DFT code, once with HSE06 and twice with dielectric-dependent PBE0, 6 runs (105 atoms): 445 to 846 s each on 16 vCPUs (AMD EPYC, Intel Xeon).", "melt and quench of the insulator on the channel with PET-MAD, 10 runs (215 atoms): 458 to 1,498 s each on 16 vCPUs (AMD EPYC, Intel Xeon).", "r²SCAN relaxation of the stack in our DFT code, 10 runs (215 atoms): 150 to 654 s each on 16 vCPUs (AMD EPYC, Intel Xeon)."]}